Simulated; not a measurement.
{"formula": "CuTaO3", "space_group": "Pnma", "property": "electronic permittivity and Born charges", "method": {"name": "HSE06 perturbation theory, with the ions held, on the structure from r²SCAN", "program": "dft", "known_error": "In our tests of HSE06 on 19 crystals without moments, the electronic permittivity was typically 2% from the measured one, and at worst 35% too low."}, "notes": ["The indices and the reflectance, at normal incidence, hold well below the gap and above the vibrations, and the polarisability is by Clausius and Mossotti's relation. A single permittivity is a mean over directions, and the single index and the reflectance follow from the mean electronic permittivity. The principal indices are listed lowest first, and the birefringence is their spread.", "Tensors have x along a and y in the plane of a and b, and a Born tensor is that of the atom at its site's listed position, with a row for each direction of the field. An element's sites are numbered in the structure's order.", "The values leave out spin–orbit coupling.", "The remaining notes are on the crystal's structure and ground state.", "r²SCAN binds monovalent Cu in oxides too weakly against divalent Cu and the metal, by about 0.1 eV for each Cu atom in our test against measurement. So it makes Cu₂O unstable against CuO and Cu, though the real one is stable.", "r²SCAN puts Cu's and Ag's filled d levels too high, so such a compound's gap is typically 0.8 to 1.5 eV too narrow, and can close.", "With spin–orbit coupling a gap in r²SCAN is usually too narrow, so it needn't be nearer the real one than the gap without."], "caution": "Some of these results are doubtful; see the notes after them.", "values": {"electronic_permittivity": 6.03, "refractive_index": 2.46, "principal_refractive_indices": [2.44, 2.448, 2.478], "birefringence": 0.038, "reflectance_below_the_gap": 0.177, "electronic_polarisability_Å3_per_formula_unit": 8.38, "electronic_permittivity_tensor": [[5.99, 0, 0], [0, 5.95, 0], [0, 0, 6.14]], "born_charges_e": [{"site": "Cu", "mean": 0.96, "tensor": [[1.01, 0, 0.01], [0, 0.96, 0], [0.12, 0, 0.9]]}, {"site": "Ta", "mean": 8.31, "tensor": [[8.59, -0.05, -0.82], [0.16, 8.08, 1.02], [0.48, -0.73, 8.25]]}, {"site": "O1", "mean": -2.99, "tensor": [[-1.69, 0, 0.01], [0, -5.36, 0], [-0.2, 0, -1.91]]}, {"site": "O2", "mean": -3.14, "tensor": [[-3.95, 0.03, 2.06], [0.05, -1.84, 0.32], [1.95, 0.17, -3.62]]}]}, "structure": {"cell": {"a": 5.602, "b": 7.701, "c": 5.2}, "sites": [["Cu", "4c", 0.07, 0.25, 0.4795], ["Ta", "4a", 0, 0, 0], ["O", "4c", 0.0209, 0.25, 0.1073], ["O", "8d", 0.2028, 0.0545, 0.6965]], "relaxed_in": "r²SCAN", "starting_structure": "a calculated one from the Open Quantum Materials Database"}, "ground_state": {"method": "r²SCAN", "program": "dft", "energy_above_hull_meV_per_atom": 102, "magnetic_order": "none"}, "notes_on_the_results": {"notes": ["Where the gap without exact exchange is narrow or closed, as it is here, HSE06's electronic permittivity can be far off.", "The structure's stability wasn't tested in HSE06. In r²SCAN a vibration at Γ is imaginary, at 30i cm⁻¹.", "The remaining notes are on the crystal's structure and ground state.", "Another structure of this formula, one from the Materials Project in space group C2/m, lies 60 meV per atom below the crystal."]}, "run_times": {"this_property": ["HSE06 single point (20 atoms, 36 k-points): 22 s on 16 vCPUs (AMD EPYC).", "HSE06 DFPT permittivity and Born charges with their ground state (20 atoms, 36 k-points, further k-points of its own for the field's response): 4.7 min on 16 vCPUs (Intel Xeon).", "Together these used 81 vCPU-minutes."]}}